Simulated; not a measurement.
{"formula": "BaSrFe4O8", "space_group": "Cmc2_1", "property": "spontaneous polarisation and its reversal", "method": {"name": "r²SCAN+U (U = 2.5 eV on Fe), with a search for a non-polar structure from which the Berry phase could be followed, at 0 K", "program": "The DFT code, with our own scripts for that search", "known_error": "The error of these figures isn't known, since our tests against measurement counted no such run."}, "notes": ["Of three far references that were found, DFT was given only the one that a learned potential, PET-OMat, chose after relaxing each itself. No value here is the potential's.", "References were sought only in the cell of the crystal's magnetic order. An antipolar order that needs a larger cell wasn't tried, and could lie far lower, even below the crystal.", "The remaining notes are on the crystal's structure and ground state.", "In our tests on oxides, the gap in r²SCAN with a U missed measured ones by 0.5 eV on average, and was about as often too wide as too narrow.", "r²SCAN+U can choose the wrong magnetic order, or give one to a crystal that really has none."], "caution": "Some of these results are doubtful; see the notes after them.", "structure": {"cell": {"a": 8.167, "b": 18.859, "c": 5.389}, "sites": [["Ba", "4a", 0, 0.1151, 0], ["Sr", "4a", 0, 0.3684, 0.4679], ["Fe", "8b", 0.2159, 0.2094, 0.4721], ["Fe", "8b", 0.2302, 0.0434, 0.4903], ["O", "4a", 0, 0.046, 0.4862], ["O", "4a", 0, 0.2136, 0.3772], ["O", "8b", 0.1988, 0.3738, 0.8323], ["O", "8b", 0.209, 0.4602, 0.3243], ["O", "8b", 0.222, 0.2054, 0.8195]], "relaxed_in": "r²SCAN+U (U = 2.5 eV on Fe)", "starting_structure": "a calculated one from the Alexandria database"}, "values": {"spontaneous_polarisation_μC_per_cm2": null, "switching_barrier_upper_bound_meV_per_atom": null, "polar_well_depth_upper_bound_meV_per_atom": null, "ideal_switching_field_upper_bound_MV_per_cm": null}, "ground_state": {"method": "r²SCAN+U", "program": "dft", "energy_above_hull_meV_per_atom": 13, "magnetic_order": "antiferromagnetic"}, "notes_on_the_results": {"notes": ["No polarisation or barrier is given. The reference is a non-polar structure halfway to the reversed crystal, but the electrons' state and its Berry phase couldn't be followed smoothly to it. Each atom is taken straight to a nearby place of its kind in the reversed copy, so routes on which a group turns far, and most on which layers slide, aren't tried.", "Relaxed with its symmetry held, the reference has space group Cmcm, and came out 85.7 meV per atom above the crystal.", "With its own axes and origin, it has a = 8.119 Å, b = 22.967 Å and c = 4.099 Å, with Ba at 4c (0, 0.1229, 0.25), Sr at 4c (0, 0.6247, 0.25), Fe at 8g (0.2239, 0.7952, 0.25), Fe at 8g (0.2301, 0.9552, 0.25), O at 4c (0, 0.8067, 0.25), O at 4c (0, 0.9482, 0.25), O at 8g (0.1952, 0.3751, 0.25), O at 8g (0.2239, 0.539, 0.25) and O at 8g (0.2391, 0.7101, 0.25).", "This reference did relax, but we give no depth for the polar well where a calculation on its route failed or is in doubt.", "The search went on to far references, which take a large shear, or a shift of over 1.2 Å for some atom or 0.56 Å as a root mean square. Their paths' values are printed only for comparison, since a real crystal may well not switch by so long a route.", "A far one, in space group Cmcm, lies 85.3 meV per atom above the crystal. Its unrelaxed path's barrier is 131 meV per atom, and it carries 38.9 μC/cm².", "The remaining notes are on the crystal's structure and ground state.", "The crystal lies 13 meV per atom above another structure of this formula, a measured one (COD 2106662) in space group P-31m."]}, "run_times": {"this_property": ["r²SCAN+U relaxation, 4 runs (56 atoms, spin-polarised): from 22 s (12 k-points, 2 steps) to 58 s (12 k-points, 11 steps) on 16 vCPUs (AMD EPYC), summing to 2.5 min.", "r²SCAN+U single point, 2 runs (56 atoms, spin-polarised): 41 s (60 k-points) and 50 s (56 k-points) on 16 vCPUs (AMD EPYC).", "r²SCAN+U single point with band energies, 4 runs (56 atoms, spin-polarised): from 85 s (60 k-points, bands at 37 k-points) to 4.5 min (56 k-points, bands at 65 k-points) on 16 vCPUs, summing to 9.3 min.", "r²SCAN+U single point with Berry-phase polarisation, 28 runs (56 atoms, spin-polarised): from 36 s to 68 s (both of those: 30 k-points) on 16 vCPUs, summing to 23 min.", "The learned potential PET-OMat, screening of polarisation-switching paths (56 atoms, 3 paths): 26 s on 4 vCPUs (Intel Xeon).", "Together these used 9.7 vCPU-hours."]}}